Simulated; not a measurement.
{"formula": "MgZr3N", "space_group": "Cmcm", "property": "Bader charges", "method": {"name": "r²SCAN, with Bader's analysis of the density", "program": "our DFT code", "known_error": "In our tests on over 100 crystals, our DFT code's and VASP's mean charges of an element differed by 0.01 e in the median, and by about 0.3 e at most, in perchlorates, where our DFT code's match a calculation with all the electrons."}, "notes": ["Sites are numbered by element in the order of the structure's list, and are given only where an element's atoms differ by 0.05 e or more.", "A Bader charge is not an oxidation state: in a salt it's usually smaller, and in an alloy it also counts how the atoms share the space.", "Our own script averages the atoms' charges, and gives any maximum of the density on a bond between two like atoms of a non-metal or metalloid to those atoms.", "Electrons between the atoms, as in an electride, count as an atom's unless the density has a maximum there."], "structure": {"cell": {"a": 3.32, "b": 12.199, "c": 9.229}, "sites": [["Mg", "4c", 0, 0.2565, 0.25], ["Zr", "4c", 0, 0.9697, 0.25], ["Zr", "8f", 0, 0.3805, 0.5338], ["N", "4a", 0, 0, 0]], "relaxed_in": "r²SCAN", "starting_structure": "a calculated one from the Alexandria database"}, "values": {"mean_charges_e": {"Mg": 1.17, "Zr": 0.32, "N": -2.13}, "charges_of_unlike_sites_e": {"Zr1": 0.39, "Zr2": 0.29}, "mean_basin_volumes_Å3": {"Mg": 8.9, "Zr": 23.7, "N": 13.5}}, "ground_state": {"method": "r²SCAN", "program": "our DFT code", "energy_above_hull_meV_per_atom": 33, "magnetic_order": "none"}, "run_times": {"this_property": ["Our DFT code, r²SCAN single point with Bader charges (10 atoms, 450 k-points): 82 s on 4 vCPUs (AMD EPYC)."]}}